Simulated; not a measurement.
{"formula": "Ce3CuSnS7", "space_group": "P6_3", "property": "Bader charges", "method": {"name": "r²SCAN, with Bader's analysis of the density", "program": "our DFT code", "known_error": "In our tests on over 100 crystals, our DFT code's and VASP's mean charges of an element differed by 0.01 e in the median, and by about 0.3 e at most, in perchlorates, where our DFT code's match a calculation with all the electrons."}, "notes": ["Sites are numbered by element in the order of the structure's list, and are given only where an element's atoms differ by 0.05 e or more.", "A Bader charge is not an oxidation state: in a salt it's usually smaller, and in an alloy it also counts how the atoms share the space.", "Our own script averages the atoms' charges, and gives any maximum of the density on a bond between two like atoms of a non-metal or metalloid to those atoms.", "The values leave out spin–orbit coupling.", "The remaining notes are on the crystal's structure and ground state.", "r²SCAN leaves the 4f electron of trivalent Ce at the Fermi level, which can make an insulator a metal. A partly filled 4f shell has several states in r²SCAN, and a calculation can end in one that is up to 0.1 eV per atom above the lowest.", "r²SCAN can choose the wrong magnetic order, or give one to a crystal that really has none."], "caution": "The crystal's structure or ground state is in some doubt; see the notes after the results.", "values": {"mean_charges_e": {"Ce": 1.91, "Cu": 0.4, "Sn": 1.59, "S": -1.1}, "charges_of_unlike_sites_e": {"S1": -1.08, "S2": -1.06, "S3": -1.16}, "mean_basin_volumes_Å3": {"Ce": 20.2, "Cu": 13.6, "Sn": 16.7, "S": 26.7}}, "structure": {"cell": {"a": 10.198, "c": 6.165}, "sites": [["Ce", "6c", 0.1392, 0.3579, 0], ["Cu", "2a", 0, 0, 0.0661], ["Sn", "2b", "1/3", "2/3", 0.4273], ["S", "2b", "1/3", "2/3", 0.8114], ["S", "6c", 0.089, 0.5713, 0.261], ["S", "6c", 0.0998, 0.2509, 0.5462]], "relaxed_in": "r²SCAN", "starting_structure": "a calculated one from the Materials Project"}, "ground_state": {"method": "r²SCAN", "program": "our DFT code", "energy_above_hull_meV_per_atom": 0, "magnetic_order": "ferromagnetic", "kind_of_order_is_decided_in_this_method": false}, "notes_on_the_results": {"notes": ["The remaining notes are on the crystal's structure and ground state.", "The magnetic order is undecided, since the lowest states are too close to rank with confidence.", "Beside the open 4f shell of trivalent Ce, the gap in r²SCAN usually opens at the 4f levels, and one of this size was typically a third of HSE06's in our tests."]}, "run_times": {"this_property": ["Our DFT code, r²SCAN single point with Bader charges (24 atoms, 96 k-points, spin-polarised): 15 min on 16 vCPUs (AMD EPYC)."]}}